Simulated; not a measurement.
{"formula": "FeO", "space_group": "C2/m", "property": "Bader charges", "method": {"name": "r²SCAN+U (U = 2.5 eV on Fe), with Bader's analysis of the density", "program": "our DFT code", "known_error": "In our tests on over 100 crystals, our DFT code's and VASP's mean charges of an element differed by 0.01 e in the median, and by about 0.3 e at most, in perchlorates, where our DFT code's match a calculation with all the electrons."}, "notes": ["A Bader charge is not an oxidation state: in a salt it's usually smaller, and in an alloy it also counts how the atoms share the space.", "Our own script averages the atoms' charges, and gives any maximum of the density on a bond between two like atoms of a non-metal or metalloid to those atoms.", "The remaining notes are on the crystal's structure and ground state.", "A real form can lie above another if it is made at high pressure or temperature. DFT can also misrank two forms, as r²SCAN puts rutile above anatase, and hcp Co above bcc.", "In our tests on oxides, the gap in r²SCAN with a U missed measured ones by 0.5 eV on average, and was about as often too wide as too narrow.", "r²SCAN+U can choose the wrong magnetic order, or give one to a crystal that really has none.", "With a U, an order of the d orbitals can distort a crystal far more than it really does."], "caution": "The crystal's structure or ground state is in some doubt; see the notes after the results.", "values": {"mean_charges_e": {"Fe": 1.42, "O": -1.42}, "mean_basin_volumes_Å3": {"Fe": 9.3, "O": 11.5}}, "structure": {"cell": {"a": 5.113, "b": 3.202, "c": 3.185, "beta": 127.23}, "sites": [["Fe", "2a", 0, 0, 0], ["O", "2d", 0, 0.5, 0.5]], "relaxed_in": "r²SCAN+U (U = 2.5 eV on Fe)", "starting_structure": "a measured one from the Crystallography Open Database"}, "ground_state": {"method": "r²SCAN+U", "program": "our DFT code", "energy_above_hull_meV_per_atom": 28, "magnetic_order": "antiferromagnetic"}, "notes_on_the_results": {"notes": ["The remaining notes are on the crystal's structure and ground state.", "The crystal's structure is within 0.1 Å of space group I4/mmm.", "The crystal's relaxation began in space group R-3m with 2 atoms in the primitive cell, and didn't keep that symmetry.", "Another structure of this formula, one from the Materials Project in space group C2/c, lies 10 meV per atom below the crystal.", "The lowest calculated mixture of competing phases rests on the fitted energy of Fe, with which that metal's compounds are usually off by 0.1 eV for each of its atoms, and seldom by over 0.3. Alloys and other metal-rich compounds of Fe are left out in r²SCAN+U, and one of them might lower the mixture."]}, "run_times": {"this_property": ["Our DFT code, r²SCAN+U single point with Bader charges (4 atoms, 864 k-points, spin-polarised): 12 s on 4 vCPUs (AMD EPYC)."]}}